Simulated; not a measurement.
{"formula": "Cs2NaYF6", "space_group": "Fm-3m", "property": "Seebeck coefficient against doping and temperature", "of": {"carriers": "holes"}, "method": {"name": "Boltzmann equation at a constant relaxation time, on r²SCAN's bands with spin–orbit coupling", "program": "The DFT code and BoltzTraP2 26.3.1", "known_error": "In our only tests with gaps over 1 eV in r²SCAN, on three oxides and TiCoSb, whose gaps reach 2.2 eV, it fell short of all 14 measured coefficients, typically by a third."}, "notes": ["BoltzTraP2 interpolated the bands from 36 k-points that symmetry leaves distinct, and misses further points near the edges by about 2 meV.", "Each mass is that of one parabolic band with as many holes and the same conductivity or Seebeck coefficient.", "While one sign of carrier conducts, the coefficient depends on how the relaxation time changes with energy, and not on its length. The second set of values has scattering in proportion to the density of states, which in doped crystals missed measurements by more, nearly always falling short, and sometimes had the wrong sign.", "Doping only moves the Fermi level in the static crystal's bands, which is crude at 10²¹ per cm³. Phonon drag and polarons are left out, and whether the crystal can be so doped or so heated isn't calculated.", "The remaining notes are on the crystal's structure and ground state.", "The gap of a halide in r²SCAN is typically 25 to 35% too narrow, by our tests."], "caution": "Some of these results are doubtful; see the notes after them.", "values": {"net_doping_per_cm3": [1e+18, 1e+19, 1e+20, 1e+21], "seebeck_coefficient_microvolt_per_K": {"300 K": [870, 672, 474, 278], "600 K": [929, 730, 532, 334], "900 K": [954, 755, 557, 358]}, "seebeck_coefficient_with_scattering_by_density_of_states_microvolt_per_K": {"300 K": [816, 618, 420, 233], "600 K": [913, 715, 516, 320], "900 K": [947, 749, 551, 353]}, "conductivity_over_relaxation_time_1e18_per_ohm_m_s": {"300 K": [0.0021, 0.021, 0.21, 2.1], "600 K": [0.0016, 0.016, 0.16, 1.6], "900 K": [0.0013, 0.013, 0.13, 1.3]}, "fermi_level_below_the_valence_band_top_eV": {"300 K": [-0.2, -0.14, -0.08, -0.02], "600 K": [-0.46, -0.34, -0.22, -0.1], "900 K": [-0.73, -0.55, -0.37, -0.19]}, "conductivity_mass_in_electron_masses": {"300 K": [13, 13, 13, 14], "600 K": [18, 18, 18, 18], "900 K": [21, 21, 21, 22]}, "seebeck_mass_in_electron_masses": {"300 K": [19, 19, 19, 18], "600 K": [15, 15, 15, 14], "900 K": [12, 12, 12, 12]}, "highest_power_factor_over_relaxation_time_1e10_W_per_m_K2_s": {"300 K": 16, "600 K": 18, "900 K": 17}, "doping_at_that_power_factor_per_cm3": {"300 K": 1e+21, "600 K": 1e+21, "900 K": 1e+21}, "seebeck_coefficient_at_that_power_factor_microvolt_per_K": {"300 K": 278, "600 K": 334, "900 K": 358}, "gap_of_these_bands_eV": 8.08}, "structure": {"cell": {"a": 9.025}, "sites": [["Cs", "8c", 0.25, 0.25, 0.25], ["Na", "4a", 0, 0, 0], ["Y", "4b", 0.5, 0.5, 0.5], ["F", "24e", 0.2589, 0, 0]], "relaxed_in": "r²SCAN", "starting_structure": "a calculated one from the Materials Project"}, "ground_state": {"method": "r²SCAN", "program": "dft", "energy_above_hull_meV_per_atom": 0, "magnetic_order": "none"}, "notes_on_the_results": {"notes": ["The holes are so heavy that they may hop rather than move in bands, which the calculation assumes.", "The bands have a gap of 8.08 eV, against a gap of 8.10 eV without spin–orbit coupling.", "Within 0.3 eV of their top, the valence bands have maxima at Γ (one valley, shared by 4 bands), at Γ (one valley, 0.04 eV lower), at Γ (one valley, 0.17 eV lower), at X (3 valleys, 0.28 eV lower) and further off at other points. Valleys with a barrier of under 15 meV between them count as one.", "The highest power factor is sought among the dopings of 10¹⁷ to 10²¹ per cm³ that give the coefficient the carriers' own sign, and leave the Fermi level within 0.5 eV of the gap. At 300, 600 and 900 K it is still rising at one of those limits."]}, "run_times": {"this_property": ["r²SCAN+SOC single point with band energies, 2 runs (10 atoms, 4×4×4 k-mesh): 6 s (bands at 16 k-points) and 9 s (bands at 34 k-points) on 16 vCPUs (AMD EPYC).", "r²SCAN+SOC single point with band energies (10 atoms, 4×4×4 k-mesh, bands at 10 k-points): 12 s on 4 vCPUs (AMD EPYC).", "BoltzTraP2, band interpolation and Boltzmann transport (10 atoms, 21 bands, 36 irreducible k-points): 10 s on 4 vCPUs (Intel Xeon).", "BoltzTraP2, band interpolation and search for valleys (10 atoms, 21 bands, 36 irreducible k-points): 4 s on 4 vCPUs (Intel Xeon).", "Together these used 5.7 vCPU-minutes."]}}